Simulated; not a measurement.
{"material": "amorphous SiO₂/largely crystalline HfO₂ with an oxide layer of Ac, at 10.9×10¹⁴ cations/cm²", "family": "thinner and thicker dipole layers between amorphous silica and largely crystalline hafnia", "design": {"dopant": "Ac", "codopant": null, "share": 50, "cations": 12}, "added_cations_1e14_per_cm2": {"Ac": 10.88}, "method": "Learned potentials made this structure. NEP89 quenched the two films, and PET-MAD relaxed them, and then, with every mass set to 25 u, melted the middle of the stack at 5000 K, held it at 3200 K for 4.5 ps, cooled it to 1400 K in 9 ps and then to 100 K, and relaxed it. r²SCAN at 500 eV (PAW, Γ point, dipole correction) then relaxed it for up to 12 steps, towards 0.12 eV/Å. Atoms tagged 0 stayed where the potentials put them, and those tagged 2 moved as one body. The undoped stacks' and crystalline oxides' values were calculated beforehand in the DFT code, with the same PAW files. A threshold shift is the vacuum step of a blank, which is the same stack with a layer of HfO₂, less this stack's. The blank's layer has as many cations as this one. What HSE06 adds to the blank is taken from a blank with eight. No cell was tested for whether bonds still join the silica to the hafnia.", "check_against_measurements": "At this dose the method failed its check. With La, Al and Y, mean shifts from the blank were 0.37 V off, where predicting no shift gives 0.29, though the three came out in the measured order. From the stack with no layer, which wasn't the check's zero, they were 0.20 V off. The measured values were interpolated or scaled from other doses, and the other elements and quantities are unchecked at this one. No measured shift was compared for Ac.", "limits": "There is no silicon channel, gate metal or fixed charge, and the layer was put at the interface by hand. The potentials have no explicit long-range electrostatics. PET-MAD's energies favour large dipoles more than r²SCAN's do, so it probably exaggerates differences between layers. The slab's free faces can set its gap. The melt's height is fixed by an assumed volume for each oxide, which the added thickness mostly repeats.", "note": "This is one small glass. Its step scatters from glass to glass by 0.6 to 1.2 V, depending on the layer, so only the mean of many is a prediction. A state's shares are as the DFT code divides it among the atoms, and another division would give other shares.", "zero_of_the_shifts": "The blank only adds HfO₂ to HfO₂, which should shift nothing, yet its vacuum step lies 0.41 ± 0.05 V from that of the stack with no layer, for an unknown cause. So the zero of these shifts is unsure by about that much, and those from the blank were mostly more negative than the measured ones.", "threshold_shift_of_all_cells_V": {"mean": -0.761, "standard_error": 0.081, "cells": 127, "mean_from_the_stack_with_no_layer": -0.349}, "r2SCAN": {"vacuum_step_hafnia_less_silica_eV": 0.219, "slab_gap_eV": 3.384, "highest_filled_state_shares": {"O": 0.91, "Si": 0.01, "Hf": 0.01, "Ac": 0.08}, "lowest_empty_state_shares": {"O": 0.67, "Si": 0.28, "Hf": 0.0, "Ac": 0.04}, "threshold_shift_V": -2.079, "largest_force_left_eV_per_angstrom": 0.591, "dopants": {"Ac": {"effective_coordination_number": 5.57, "oxygen_bond_angstrom": 2.528, "share_of_its_oxygens_on_Si": 0.27, "share_of_its_oxygens_on_Hf": 0.63}}, "Si_O_Si_bridges": 43, "oxygens_on_one_Si": 9, "O_O_bonds": 0}, "structure_from_the_learned_potentials": {"cell_angstrom": [10.5, 10.5, 31.0], "elements": "O Si O O O O Si O O O Si O O Si O O Si Si Si O O Si O O O Si Si O Si O O O Si O O Si Si O O Si O Si O Si O O O O Si Si O O Si O O Si O O Si O O O O O O O Si O O O Si O O O Hf O O O O O Hf O O Hf O O Hf O O O Hf O O O Hf O O O Hf O Hf O O O O O O O O O O O Hf O O Hf Hf Hf O O Hf O O Hf Hf Hf Hf Hf Hf Hf O O O Hf Hf Hf O O O O O O Hf O O O Ac O O O Ac O O Ac O O Ac Ac Ac Ac Ac O O Ac Ac Ac O Ac O O O O O O", "tags": "010010001011001101110100101100110100100110001000000100100001011101101111112212221112112212212112212111222112122222112122222121222111111121111212111111111111111111111111111111", "positions_angstrom": [[7.891, 5.193, 6.162], [9.163, 1.673, 10.294], [6.822, 0.282, 7.891], [1.609, 0.13, 7.842], [1.933, 1.353, 10.089], [0.536, 1.276, 5.72], [8.693, 3.921, 6.826], [8.406, 7.182, 7.863], [5.455, 4.181, 11.801], [0.491, 7.145, 7.755], [9.76, 4.46, 9.737], [7.7, 1.774, 9.702], [2.058, 3.404, 5.212], [9.74, 7.282, 8.801], [1.113, 5.415, 12.342], [7.164, 9.035, 9.768], [4.563, 2.6, 8.1], [4.887, 5.307, 10.893], [1.805, 4.704, 11.123], [1.873, 9.795, 14.485], [5.439, 8.671, 7.595], [3.866, 7.896, 11.521], [3.94, 5.146, 5.073], [1.858, 6.798, 5.482], [3.187, 5.412, 10.33], [4.308, 0.776, 5.771], [2.577, 0.714, 14.969], [5.012, 6.704, 11.757], [6.03, 9.64, 8.745], [7.02, 7.79, 5.689], [6.504, 0.472, 12.199], [4.051, 1.277, 11.761], [7.302, 1.797, 8.157], [3.6, 7.833, 9.858], [4.41, 7.724, 5.327], [0.564, 7.515, 6.159], [8.522, 9.222, 10.645], [9.622, 7.086, 5.531], [4.414, 2.258, 5.023], [3.137, 2.152, 10.776], [2.671, 7.674, 12.525], [1.221, 1.483, 8.644], [6.127, 2.892, 8.198], [3.434, 6.524, 5.809], [2.262, 2.12, 14.236], [3.928, 3.719, 7.146], [5.436, 10.142, 5.414], [4.317, 1.161, 7.363], [8.194, 6.815, 6.282], [3.628, 3.622, 5.557], [8.135, 2.38, 6.873], [2.032, 0.872, 16.531], [0.884, 2.815, 6.141], [3.536, 6.479, 7.419], [10.151, 1.512, 9.022], [1.424, 10.497, 6.22], [8.848, 4.271, 8.386], [2.868, 0.084, 5.484], [5.616, 8.594, 5.978], [9.6, 6.088, 9.957], [0.703, 9.109, 5.901], [4.21, 0.469, 14.984], [2.562, 3.365, 11.682], [5.05, 10.413, 9.791], [10.112, 3.799, 6.052], [3.974, 2.795, 9.573], [3.858, 6.485, 8.978], [1.507, 2.741, 7.657], [5.28, 5.756, 9.35], [9.144, 0.224, 11.088], [5.189, 0.117, 11.424], [4.593, 9.23, 12.012], [5.202, 10.13, 17.824], [2.684, 8.497, 18.157], [10.164, 0.61, 24.448], [8.417, 9.994, 24.161], [10.319, 0.789, 22.296], [6.665, 9.672, 25.973], [8.415, 7.271, 23.969], [8.412, 2.021, 23.961], [4.773, 5.105, 16.879], [4.272, 5.576, 14.991], [7.178, 3.204, 21.665], [4.914, 8.525, 25.55], [5.047, 7.175, 17.242], [4.418, 7.063, 20.284], [1.413, 8.527, 25.554], [1.413, 4.748, 24.163], [0.992, 1.327, 19.998], [4.913, 9.995, 24.158], [8.413, 3.272, 25.547], [8.228, 4.873, 19.811], [8.414, 4.746, 24.161], [1.572, 6.154, 19.993], [8.427, 4.814, 21.85], [3.165, 1.98, 25.917], [3.168, 7.231, 25.926], [10.259, 6.098, 17.958], [6.664, 5.86, 24.452], [8.125, 8.876, 16.65], [0.064, 10.072, 20.419], [4.795, 9.787, 20.651], [4.912, 4.747, 24.162], [6.66, 7.232, 25.921], [6.663, 1.98, 25.915], [3.017, 5.874, 22.225], [2.967, 0.991, 22.274], [4.91, 7.272, 23.966], [6.806, 4.9, 16.529], [4.912, 2.021, 23.961], [10.16, 1.978, 25.92], [1.413, 9.996, 24.161], [3.163, 0.61, 24.446], [1.41, 7.274, 23.971], [10.091, 9.423, 18.635], [8.473, 1.54, 21.719], [8.415, 8.524, 25.552], [6.679, 3.368, 19.638], [3.162, 9.673, 25.974], [1.41, 2.023, 23.964], [4.912, 3.272, 25.547], [10.165, 9.671, 25.977], [10.161, 7.229, 25.929], [1.327, 6.908, 21.87], [10.163, 5.862, 24.455], [1.366, 2.241, 21.812], [1.412, 3.274, 25.549], [6.666, 0.609, 24.446], [3.162, 5.862, 24.454], [1.613, 6.821, 17.928], [10.089, 5.986, 22.267], [6.615, 2.4, 17.858], [6.706, 0.544, 22.343], [7.778, 2.978, 16.276], [3.47, 5.288, 20.222], [4.852, 0.954, 21.671], [6.663, 4.42, 25.975], [6.869, 5.935, 22.282], [9.982, 3.289, 21.606], [8.466, 2.091, 19.708], [1.165, 8.728, 21.266], [10.163, 4.419, 25.977], [4.631, 8.434, 18.811], [3.162, 4.42, 25.977], [2.911, 5.298, 18.036], [9.509, 9.651, 14.197], [3.878, 8.071, 15.073], [9.392, 3.244, 10.826], [9.638, 3.782, 16.416], [1.595, 6.906, 15.873], [7.286, 10.328, 14.457], [9.545, 6.401, 14.106], [6.752, 8.196, 19.338], [6.391, 8.204, 21.739], [6.215, 8.1, 14.339], [9.763, 8.633, 9.704], [3.873, 1.546, 17.93], [10.411, 3.768, 19.069], [7.561, 10.449, 18.468], [0.67, 4.895, 14.878], [4.588, 2.967, 13.974], [0.902, 4.366, 9.806], [5.128, 2.097, 20.143], [10.46, 9.997, 16.342], [7.91, 6.829, 17.692], [0.289, 8.199, 12.96], [2.338, 3.565, 20.642], [7.289, 6.486, 13.3], [4.244, 3.235, 16.387], [5.173, 4.621, 19.13], [8.417, 8.279, 11.948], [6.906, 2.501, 14.605], [8.573, 10.142, 20.815], [8.588, 1.1, 16.431]]}, "structure_after_r2SCAN": {"cell_angstrom": [10.5, 10.5, 31.0], "elements": "O Si O O O O Si O O O Si O O Si O O Si Si Si O O Si O O O Si Si O Si O O O Si O O Si Si O O Si O Si O Si O O O O Si Si O O Si O O Si O O Si O O O O O O O Si O O O Si O O O Hf O O O O O Hf O O Hf O O Hf O O O Hf O O O Hf O O O Hf O Hf O O O O O O O O O O O Hf O O Hf Hf Hf O O Hf O O Hf Hf Hf Hf Hf Hf Hf O O O Hf Hf Hf O O O O O O Hf O O O Ac O O O Ac O O Ac O O Ac Ac Ac Ac Ac O O Ac Ac Ac O Ac O O O O O O", "tags": "010010001011001101110100101100110100100110001000000100100001011101101111112212221112112212212112212111222112122222112122222121222111111121111212111111111111111111111111111111", "positions_angstrom": [[7.891, 5.193, 6.162], [9.194, 1.696, 10.259], [6.822, 0.282, 7.891], [1.609, 0.13, 7.842], [1.866, 1.361, 10.107], [0.536, 1.276, 5.72], [8.693, 3.921, 6.826], [8.406, 7.182, 7.863], [5.699, 4.145, 11.528], [0.491, 7.145, 7.755], [9.829, 4.464, 9.7], [7.732, 1.849, 9.678], [2.058, 3.404, 5.212], [9.74, 7.282, 8.801], [1.202, 5.523, 12.104], [7.183, 9.048, 9.736], [4.563, 2.6, 8.1], [5.103, 5.34, 10.766], [1.908, 4.74, 10.957], [2.258, 10.25, 14.433], [5.439, 8.671, 7.595], [4.012, 7.894, 11.509], [3.94, 5.146, 5.073], [1.858, 6.798, 5.482], [3.32, 5.397, 10.18], [4.308, 0.776, 5.771], [2.818, 1.175, 14.997], [5.136, 6.684, 11.681], [6.03, 9.64, 8.745], [7.02, 7.79, 5.689], [6.485, 0.699, 12.069], [3.966, 1.21, 11.746], [7.302, 1.797, 8.157], [3.694, 7.863, 9.839], [4.41, 7.724, 5.327], [0.564, 7.515, 6.159], [8.534, 9.24, 10.642], [9.622, 7.086, 5.531], [4.414, 2.258, 5.023], [3.101, 2.131, 10.781], [2.83, 7.723, 12.517], [1.221, 1.483, 8.644], [6.127, 2.892, 8.198], [3.434, 6.524, 5.809], [2.583, 2.574, 14.226], [3.928, 3.719, 7.146], [5.436, 10.142, 5.414], [4.317, 1.161, 7.363], [8.194, 6.815, 6.282], [3.628, 3.622, 5.557], [8.135, 2.38, 6.873], [2.226, 1.341, 16.541], [0.884, 2.815, 6.141], [3.536, 6.479, 7.419], [10.134, 1.498, 8.946], [1.424, 10.497, 6.22], [8.848, 4.271, 8.386], [2.868, 0.084, 5.484], [5.616, 8.594, 5.978], [9.637, 6.085, 9.937], [0.703, 9.109, 5.901], [4.442, 0.826, 15.1], [2.591, 3.413, 11.589], [5.032, 10.434, 9.741], [10.112, 3.799, 6.052], [3.941, 2.709, 9.545], [3.94, 6.52, 8.959], [1.507, 2.741, 7.657], [5.411, 5.857, 9.226], [9.141, 0.265, 11.047], [5.195, 0.163, 11.376], [4.78, 9.222, 11.96], [5.83, 10.058, 17.348], [3.549, 8.537, 17.499], [10.975, 0.428, 24.027], [9.227, 9.812, 23.74], [11.138, 0.594, 21.881], [7.475, 9.49, 25.552], [9.226, 7.089, 23.548], [9.222, 1.839, 23.541], [5.394, 5.157, 16.562], [5.082, 5.537, 14.619], [7.997, 3.051, 21.3], [5.724, 8.343, 25.129], [5.926, 7.14, 16.902], [4.955, 7.088, 19.943], [2.224, 8.344, 25.133], [2.223, 4.566, 23.743], [1.812, 1.019, 19.577], [5.724, 9.813, 23.737], [9.224, 3.09, 25.127], [8.996, 4.775, 19.419], [9.225, 4.564, 23.74], [2.179, 6.102, 19.592], [9.242, 4.661, 21.427], [3.975, 1.797, 25.496], [3.979, 7.049, 25.505], [11.087, 5.665, 17.305], [7.474, 5.678, 24.031], [8.879, 8.752, 16.529], [0.944, 9.765, 19.996], [5.586, 9.857, 20.158], [5.722, 4.565, 23.741], [7.471, 7.05, 25.5], [7.473, 1.798, 25.494], [3.768, 5.653, 21.801], [3.786, 0.877, 21.875], [5.72, 7.09, 23.545], [7.44, 4.89, 16.079], [5.722, 1.839, 23.54], [10.971, 1.796, 25.499], [2.224, 9.814, 23.74], [3.974, 0.428, 24.025], [2.221, 7.092, 23.55], [11.375, 8.575, 18.358], [9.314, 1.381, 21.237], [9.226, 8.342, 25.131], [7.38, 3.343, 19.293], [3.973, 9.49, 25.553], [2.221, 1.841, 23.543], [5.723, 3.09, 25.126], [10.976, 9.489, 25.556], [10.972, 7.047, 25.509], [2.115, 6.738, 21.483], [10.974, 5.68, 24.034], [2.153, 2.048, 21.334], [2.222, 3.092, 25.129], [7.476, 0.427, 24.025], [3.973, 5.68, 24.033], [2.08, 7.053, 17.66], [10.9, 5.797, 21.897], [7.161, 2.376, 17.561], [7.546, 0.37, 21.906], [8.256, 2.871, 15.932], [4.127, 5.233, 19.707], [5.684, 0.931, 21.304], [7.473, 4.238, 25.554], [7.668, 5.766, 21.885], [10.767, 3.074, 21.176], [9.142, 1.985, 19.268], [1.995, 8.626, 21.117], [10.973, 4.237, 25.556], [5.375, 8.347, 18.382], [3.972, 4.238, 25.556], [3.634, 5.559, 17.66], [10.042, 9.633, 13.948], [4.167, 8.54, 15.063], [9.506, 3.247, 10.785], [10.112, 3.499, 16.191], [1.971, 7.275, 15.606], [7.818, 10.306, 14.051], [9.686, 6.278, 14.15], [7.424, 8.082, 19.032], [6.921, 8.023, 21.36], [6.446, 8.334, 14.251], [9.765, 8.645, 9.669], [4.45, 1.497, 17.703], [11.168, 3.501, 18.518], [8.058, 10.406, 18.105], [1.036, 4.942, 14.911], [5.052, 2.966, 13.779], [0.971, 4.4, 9.651], [5.81, 2.185, 19.87], [10.977, 9.928, 16.074], [8.655, 6.648, 17.426], [0.363, 7.886, 12.748], [3.018, 3.409, 20.057], [7.242, 6.318, 13.662], [4.844, 3.288, 16.233], [5.92, 4.673, 18.786], [8.428, 8.374, 11.964], [7.403, 2.51, 14.228], [9.497, 10.015, 20.228], [8.951, 0.964, 16.028]]}, "run_times": ["melt and quench of 2 cells with the learned potential PET-MAD, 64 runs (174 atoms): 2,699 to 5,147 s each on 4 vCPUs (AMD EPYC, Intel Xeon).", "r²SCAN relaxation, 128 runs (174 atoms): 419 to 4,135 s each on 16 vCPUs (AMD EPYC, Intel Xeon).", "a step, with no result as it stopped with an error, 8 runs: 7 to 9 s each on 16 vCPUs (AMD EPYC, Intel Xeon)."]}